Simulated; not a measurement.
{"formula": "AlWO4", "space_group": "C2/m", "property": "Bader charges", "method": {"name": "r²SCAN+U (U = 3 eV on W), with Bader's analysis of the density", "program": "our DFT code", "known_error": "In our tests on over 100 crystals, our DFT code's and VASP's mean charges of an element differed by 0.01 e in the median, and by about 0.3 e at most, in perchlorates, where our DFT code's match a calculation with all the electrons."}, "notes": ["Sites are numbered by element in the order of the structure's list, and are given only where an element's atoms differ by 0.05 e or more.", "A Bader charge is not an oxidation state: in a salt it's usually smaller, and in an alloy it also counts how the atoms share the space.", "Our own script averages the atoms' charges, and gives any maximum of the density on a bond between two like atoms of a non-metal or metalloid to those atoms.", "The values leave out spin–orbit coupling.", "The remaining notes are on the crystal's structure and ground state.", "In our tests on oxides, the gap in r²SCAN with a U missed measured ones by 0.5 eV on average, and was about as often too wide as too narrow."], "caution": "The crystal's structure or ground state is in some doubt; see the notes after the results.", "structure": {"cell": {"a": 9.114, "b": 5.726, "c": 4.562, "beta": 92.34}, "sites": [["Al", "4i", 0.2393, 0, 0.5108], ["W", "4g", 0, 0.2721, 0], ["O", "4i", 0.0973, 0, 0.8007], ["O", "4i", 0.385, 0, 0.2221], ["O", "8j", 0.1506, 0.2544, 0.3027]], "relaxed_in": "r²SCAN+U (U = 3 eV on W)", "starting_structure": "a measured one from the Crystallography Open Database"}, "values": {"mean_charges_e": {"Al": 2.6, "W": 2.83, "O": -1.36}, "charges_of_unlike_sites_e": {"O1": -1.34, "O2": -1.24, "O3": -1.43}, "mean_basin_volumes_Å3": {"Al": 3.2, "W": 9.3, "O": 11.7}}, "ground_state": {"method": "r²SCAN+U", "program": "our DFT code", "energy_above_hull_meV_per_atom": 0, "magnetic_order": "none"}, "notes_on_the_results": {"notes": ["The remaining notes are on the crystal's structure and ground state.", "Two compounds that might be among its lowest competing phases, W₈O₂₁ (from the Materials Project, space group Pbam, with 116 atoms in its primitive cell) and W₂₅O₇₃ (from the Materials Project, space group P2/c, with 196 atoms in its primitive cell), went uncalculated, so the energy above the hull may be too low."]}, "run_times": {"this_property": ["Our DFT code, r²SCAN+U single point with Bader charges (12 atoms, 320 k-points): 17 s on 4 vCPUs (AMD EPYC)."]}}